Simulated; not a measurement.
{"formula": "C20S2F14", "space_group": "C2/m", "property": "electric field gradients and quadrupole couplings", "method": {"name": "r²SCAN+rVV10", "program": "dft", "known_error": "In our tests on 74 crystals, 83 quadrupole couplings of various elements lay typically 10% from the measured ones, and within 25% four times in five, though small ones can be far off."}, "notes": ["The gradients are for atoms at rest. Vzz is the tensor's principal value of largest size. A coupling is the size of eQVzz/h, for the isotope's tabulated quadrupole moment Q (Stone, IAEA, INDC(NDS)-0833, 2021). A site's number counts its element's sites in the structure's order.", "The remaining notes are on the crystal's structure and ground state.", "In a crystal of molecules, the gap in r²SCAN+rVV10 was typically 35 to 45% narrower than by G₀W₀ in our tests."], "caution": "Some of these results are doubtful; see the notes after them.", "values": {"sites": {"C1": {"Vzz_1e21_V_per_m2": 1.24, "asymmetry": 0.44}, "C2": {"Vzz_1e21_V_per_m2": 1.03, "asymmetry": 0.55}, "C3": {"Vzz_1e21_V_per_m2": 3.8, "asymmetry": 0.73}, "C4": {"Vzz_1e21_V_per_m2": 4.13, "asymmetry": 0.53}, "C5": {"Vzz_1e21_V_per_m2": 0.68, "asymmetry": 0.97}, "C6": {"Vzz_1e21_V_per_m2": -1.73, "asymmetry": 0.43}, "C7": {"Vzz_1e21_V_per_m2": 4.04, "asymmetry": 0.62}, "C8": {"Vzz_1e21_V_per_m2": -2.98, "asymmetry": 0.02}, "C9": {"Vzz_1e21_V_per_m2": -1.7, "asymmetry": 0.56}, "C10": {"Vzz_1e21_V_per_m2": 3.72, "asymmetry": 0.79}, "S": {"Vzz_1e21_V_per_m2": 19.9, "asymmetry": 0.98, "isotope": "33S", "quadrupole_coupling_size_MHz": 33.5, "highest_NQR_line_MHz": 19.2}, "F1": {"Vzz_1e21_V_per_m2": 28.7, "asymmetry": 0.19}, "F2": {"Vzz_1e21_V_per_m2": 28.7, "asymmetry": 0.17}, "F3": {"Vzz_1e21_V_per_m2": 28.1, "asymmetry": 0.17}, "F4": {"Vzz_1e21_V_per_m2": 27.9, "asymmetry": 0.04}, "F5": {"Vzz_1e21_V_per_m2": 28.5, "asymmetry": 0.19}, "F6": {"Vzz_1e21_V_per_m2": 27.7, "asymmetry": 0.02}}}, "structure": {"cell": {"a": 7.717, "b": 6.298, "c": 17.525, "beta": 97.94}, "sites": [["C", "4i", 0.0123, 0, 0.1637], ["C", "4i", 0.0128, 0, 0.9195], ["C", "4i", 0.0467, 0, 0.7047], ["C", "4i", 0.106, 0, 0.7828], ["C", "4i", 0.1314, 0, 0.3247], ["C", "4i", 0.1503, 0, 0.0517], ["C", "4i", 0.1625, 0, 0.9738], ["C", "4i", 0.1811, 0, 0.4111], ["C", "4i", 0.1917, 0, 0.1933], ["C", "4i", 0.2494, 0, 0.2719], ["S", "4i", 0.33, 0, 0.1231], ["F", "4i", 0.1656, 0, 0.6564], ["F", "4i", 0.2789, 0, 0.8045], ["F", "4i", 0.3231, 0, 0.9528], ["F", "4i", 0.3535, 0, 0.4323], ["F", "4i", 0.4223, 0, 0.2941], ["F", "8j", 0.1148, 0.172, 0.4418]], "relaxed_in": "r²SCAN+rVV10", "starting_structure": "a measured one from the Crystallography Open Database"}, "ground_state": {"method": "r²SCAN+rVV10", "program": "dft", "energy_above_hull_meV_per_atom": 222, "magnetic_order": "none"}, "notes_on_the_results": {"notes": ["By Löwdin's projections, S's p orbital along the axis of Vzz holds 0.93 electrons, and the two across it 1.52 each on average. These counts move charge from anions to cations, so they compare only between sites with like neighbours, and to about 0.03 electron. In our tests such counts followed large changes of a gradient, but not always those of about 10%.", "Where the asymmetry is near 1, Vzz's sign and axis say little."]}, "run_times": {"this_property": ["r²SCAN+rVV10 single point with electric field gradients (36 atoms, 100 k-points): 21 s on 16 vCPUs (Intel Xeon).", "r²SCAN+rVV10 single point (36 atoms, 100 k-points): 53 s on 16 vCPUs (Intel Xeon).", "Together these used 20 vCPU-minutes."]}}